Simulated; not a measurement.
{"subject": "Diffusion of one Cl adatom on Mo(110)", "series": ["Adatoms on Mo(110), in which the adatom changes", "Cl adatoms on metals' bcc (110) faces, in which the substrate's metal changes"], "substrate": "The cell has Mo₆₄ and one adatom, in 10.89 × 10.89 Å at 109°, and is 22.2 Å high. It was cut from the bcc crystal (a = 3.143 Å in r²SCAN+rVV10), with close-packed rows along x, and its lowest 32 atoms are held. The clean slab was relaxed in each semilocal method, also from one random shake, which found nothing lower by over 0.02 eV. No other reconstruction was tried, whatever the real face does.", "method": {"r²SCAN+rVV10": "Plane-wave PAW in the DFT code, with a cutoff of 450 eV (the middle of a smooth one), 3 × 3 k-points centred on Γ, Gaussian smearing of 0.15 eV extrapolated to zero, and a dipole correction. Sites and saddles were run without spin, unless a test of each found a lower magnetic state. Each site and saddle is converged to 0.03 eV/Å on DFT's own forces, and each saddle's DFT curvature along its path is negative or nearly zero, unless a doubt says otherwise. Forces had an SCF tolerance of 1e-6 eV an atom, which is looser than the default. Each energy had the default, and the program's search for lower electronic states.", "PBEsol": "Converged in the same way at its own lattice constant (-0.4%), with a cutoff of 420 eV. Its points began at r²SCAN+rVV10's, and it had no search of its own for other sites or paths.", "RPBE": "Converged in the same way at its own lattice constant (+1.0%), with a cutoff of 420 eV. r²SCAN+rVV10's points didn't give its barriers, so it had a search of its own, from those paths.", "search": "The learned potential PET-MAD-S v1.6.0 and then PET-OMat-S v1.0.0, corrected to this case's 13 r²SCAN+rVV10 points, proposed the structures. From 6 unlike places it found 1 site and traced 3 paths between sites. Exchange with the surface's atoms isn't covered. Every energy here is DFT's, but which sites a saddle joins, and the stability of each point in other directions, rest on that corrected potential.", "left_out": "The energies have no zero-point or thermal part, and no spin–orbit coupling. The cell is neutral, and the surface has no defects but those named."}, "known_errors": ["Against 87 measured barriers on flat faces, mostly of metals, r²SCAN+rVV10's median error is 26% (0.08 eV), more often too high than too low, which misses our mark of 20%. Between cases that share an adatom or a substrate and differ by over 0.1 eV, it has the right order in 169 of 186 pairs, with a mean error of 47% of the mean difference. The measurements have errors too, and those of different laboratories sometimes differ severalfold. On the 67 that all three have, the median errors are 25% in r²SCAN+rVV10, 26% in PBEsol and 19% in RPBE.", "Against 26 measured adsorption energies of metal atoms, nearly all on metals, r²SCAN+rVV10's median error is 26% (0.53 eV; always guessing the measured median gives 15%), and it binds too strongly in 21. That misses our mark of 10%.", "A harder search from other starts, begun on another potential, was made for 24 random cases of this sort. It changed none of 31 barriers by over 0.03 eV, and 2 more had a value in only one of the searches. Rearranged structures are only met by chance, and it met one over 0.1 eV below the usual search's lowest in 1 of those cases. In one its lowest site was 1.6 eV (20%) higher.", "In 15 random cases on flat metals, two more layers with a finer k-mesh and more vacuum changed barriers by a mean of 0.01 eV (2% of their mean size) and at most 0.03 eV, and adsorption energies by a mean of 0.04 eV (1% or less of their mean size) and at most 0.14 eV. In 1 case the larger cell gave no barrier. In one more the two cells' lowest sites were unlike structures, 2.8 eV apart.", "In 11 random cases on flat metals, a wider cell changed barriers by a mean of 0.01 eV (3% of their mean size) and at most 0.07 eV, and adsorption energies by a mean of 0.04 eV (1% of their mean size) and at most 0.11 eV. In one more the two cells' lowest sites were unlike structures, 1.1 eV apart."], "meanings": "An adsorption energy is from the clean slab and the free atom, and is negative where the atom binds. A barrier for hopping is the highest saddle on the lowest route that was found from the adatom's lowest site to a copy of it, less that site's energy. A structure counts as rearranged, and not as a site, if an atom of the slab has left its place, or if the adatom lies over 2 Å below where it would touch the slab from above (by covalent radii).", "energies_eV": {"barrier for hopping, in the easiest direction": {"r²SCAN+rVV10": 0.222, "PBEsol": 0.229, "RPBE": 0.136}, "adsorption energy": {"r²SCAN+rVV10": -4.565, "PBEsol": -4.629, "RPBE": -3.868}}, "agreement_between_methods": ["The barrier for hopping spans 0.093 eV among these 3 methods, or 48% of their mean size.", "The adsorption energy spans 0.761 eV among these 3 methods, or 17% of their mean size.", "The separate search in RPBE found the directions unlike, with a barrier of 0.170 eV in any but the easiest.", "They agree on the sign of each energy that more than one of them gives."], "rates_per_second": {"about": "At 25, 100, 250 and 400 °C, for crossing one copy of that saddle from the site that its barrier counts from, by transition-state theory with no tunnelling or recrossing. Every method takes r²SCAN+rVV10's prefactors, which treat the adatom alone, on a held slab, as a quantum harmonic oscillator. The prefactors haven't been checked against measurements, and an error of 0.1 eV in a barrier changes a rate 49-fold at 25 °C and 5.6-fold at 400 °C.", "hopping, in the easiest direction": {"prefactor": "3.9e12, 3.9e12, 3.9e12, 3.8e12 (from vibrations of 4.3, 4.3 and 7.3 THz at the site, and 4.6 and 7.7 THz across the saddle)", "note": "The barrier is under 3 kT from 400 °C in RPBE. The motion is then no longer by separate hops, and the rate is only a scale.", "r²SCAN+rVV10": "6.9e8, 3.9e9, 2.8e10, 8.4e10", "PBEsol": "5.2e8, 3.1e9, 2.4e10, 7.4e10", "RPBE": "1.9e10, 5.6e10, 1.9e11, 3.7e11", "fastest_over_slowest": "37, 18, 7.9, 5"}}, "routes_in_r²SCAN+rVV10": {"barrier for hopping, in the easiest direction": "Routes of this height span the whole plane. On the corrected potential one of them has 2 moves, of 1.8 and 1.4 Å, and advances by (-0.9, 2.6) Å."}, "sites_and_saddles_in_r²SCAN+rVV10": {"lowest site": {"place": "a threefold site", "nearest_neighbours_A": "1 Mo at 2.50, 2 Mo at 2.57", "height_over_the_clean_slab's_outermost_atom_A": 1.93, "most_displaced_atom_of_the_slab": "Mo, by 0.10 Å", "adatom's_Bader_charge_e": -0.64, "adatom's_Hirshfeld_moment_muB": 0.0, "change_in_the_work_function_eV": -0.07, "atoms_around_the_adatom_A": "Cl 0.00 0.00 0.00; Mo 1.33 -0.94 -1.89; Mo -1.49 -0.87 -1.90; Mo 0.33 1.70 -1.90; Mo -2.44 1.72 -1.93; Mo 3.09 1.68 -1.94; Mo -0.55 -3.47 -1.95; Mo -0.55 0.39 -4.05"}, "saddle of the hop": {"energy_over_the_lowest_site_eV": 0.222, "place": "a short bridge", "nearest_neighbours_A": "2 Mo at 2.49", "height_over_the_clean_slab's_outermost_atom_A": 2.11, "most_displaced_atom_of_the_slab": "Mo, by 0.08 Å", "adatom's_Bader_charge_e": -0.63, "adatom's_Hirshfeld_moment_muB": 0.0, "change_in_the_work_function_eV": 0.02, "adatom's_rough_share_of_the_motion_along_the_path": 0.97, "atoms_around_the_adatom_A": "Cl 0.00 0.00 0.00; Mo -1.40 0.04 -2.05; Mo 1.40 -0.04 -2.05; Mo -0.45 -2.59 -2.13; Mo 0.45 2.59 -2.13; Mo 2.28 -2.58 -2.12; Mo -2.28 2.58 -2.12"}}, "in_the_other_searches": {"RPBE": {"lowest site": {"place": "a threefold site", "nearest_neighbours_A": "1 Mo at 2.52, 2 Mo at 2.62", "size_of_the_adatom's_moment_muB": 0.0}, "saddle of the easiest hop": {"place": "a short bridge", "nearest_neighbours_A": "2 Mo at 2.53", "size_of_the_adatom's_moment_muB": 0.0}}}, "clean_surface": {"work_function_eV": {"r²SCAN+rVV10": 4.75, "PBEsol": 4.72, "RPBE": 4.43}, "top_layer's_d_band_centre_from_the_Fermi_level_eV": {"r²SCAN+rVV10": {"Mo": -0.22}}}, "free_atom": {"moment_muB": {"r²SCAN+rVV10": 1.0, "PBEsol": 1.0, "RPBE": 1.0}}, "run_times": ["r²SCAN+rVV10 relaxation of a bulk metal in the DFT code (1 atoms): 9 s on 8 vCPUs (AMD EPYC).", "r²SCAN+rVV10 relaxation of a clean slab (64 atoms): 388 s on 16 vCPUs (AMD EPYC).", "search for sites and paths on the learned potential PET-MAD-S v1.6.0 (65 atoms): 71 s on 8 vCPUs (AMD EPYC).", "r²SCAN+rVV10 single points that steer the search in the DFT code, 2 runs (65 atoms): 50 to 129 s each on 16 vCPUs (AMD EPYC).", "search for sites and paths on the learned potential PET-OMat-S v1.0.0, corrected to the DFT points so far, 6 runs (65 atoms): 76 to 250 s each on 8 vCPUs (AMD EPYC, Intel Xeon).", "r²SCAN+rVV10 points that settle a minimum, and its search for lower states, in the DFT code (65 atoms): 747 s on 16 vCPUs (Intel Xeon).", "r²SCAN+rVV10 points that settle a saddle, and its search for lower states, in the DFT code, 2 runs (65 atoms): 803 to 1,116 s each on 16 vCPUs (AMD EPYC 9755, Intel Xeon).", "r²SCAN+rVV10 single point of a clean slab, with the search for lower states, in the DFT code (64 atoms): 391 s on 16 vCPUs (AMD EPYC).", "r²SCAN+rVV10 states of a free atom in the DFT code (1 atoms): 175 s on 8 vCPUs (AMD EPYC).", "r²SCAN+rVV10 single points for the adatom's vibrations in the DFT code, 2 runs (65 atoms): 248 to 341 s each on 16 vCPUs (Intel Xeon).", "PBEsol relaxation of a bulk metal in the DFT code (1 atoms): 7 s on 8 vCPUs (AMD EPYC).", "PBEsol relaxation of a clean slab, 2 runs (64 atoms): 19 to 195 s each on 16 vCPUs (AMD EPYC).", "PBEsol single point of a clean slab, with the search for lower states, in the DFT code (64 atoms): 199 s on 16 vCPUs (AMD EPYC).", "PBEsol states of a free atom in the DFT code (1 atoms): 29 s on 8 vCPUs (AMD EPYC).", "PBEsol points that settle a minimum, and its search for lower states, in the DFT code (65 atoms): 408 s on 16 vCPUs (Intel Xeon).", "PBEsol points that settle a saddle, and its search for lower states, in the DFT code, 2 runs (65 atoms): 194 to 306 s each on 16 vCPUs (AMD EPYC, Intel Xeon).", "RPBE relaxation of a bulk metal in the DFT code (1 atoms): 7 s on 8 vCPUs (AMD EPYC).", "RPBE relaxation of a clean slab, 2 runs (64 atoms): 21 to 323 s each on 16 vCPUs (AMD EPYC).", "RPBE single point of a clean slab, with the search for lower states, in the DFT code (64 atoms): 215 s on 16 vCPUs (AMD EPYC).", "RPBE states of a free atom in the DFT code (1 atoms): 31 s on 8 vCPUs (AMD EPYC).", "RPBE points that settle a minimum, and its search for lower states, in the DFT code (65 atoms): 254 s on 16 vCPUs (AMD EPYC).", "RPBE points that settle a saddle, and its search for lower states, in the DFT code, 2 runs (65 atoms): 334 to 392 s each on 16 vCPUs (AMD EPYC, Intel Xeon 6975P-C).", "RPBE single points that steer the search in the DFT code, 2 runs (65 atoms): 47 to 56 s each on 16 vCPUs (AMD EPYC 9755)."]}